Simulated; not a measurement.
{"property": "capture of carriers at a defect's level", "host": "zinc-blende GaSb", "formula": "GaSb", "space_group": "F-43m", "defect": "a vacancy of Sb", "symbol": "v_Sb", "level": "(+1/0)", "series": ["Capture at the levels of v_Sb in zinc-blende GaSb", "Capture at the (+1/0) level of v_Sb in zinc-blende GaSb, alone and with a neighbouring defect", "Capture at the (+1/0) level of defects on a site of Sb in zinc-blende GaSb", "Capture at the (+1/0) level of a vacancy on an anion's site, in several hosts"], "method": "Every value is calculated by DFT, and not measured, in our plane-wave PAW DFT code. Each is under its method's name: the screened hybrid HSE06; DD-r²SCAN, which is r²SCAN with a share of 1/ε∞ = 0.072 of unscreened exact exchange; the middle-range hybrid HISS; or plain r²SCAN, whose gap is too narrow. The cell has 216 sites, on r²SCAN's lattice, with one mean-value k-point and smooth cutoffs centred on 300 eV (HSE06 and HISS) and 360 eV (DD-r²SCAN and r²SCAN). The defect's runs and the band edges take large frozen cores for Sb. Each charge's start came from a search of many sites, shapes and spins in r²SCAN and HSE06, on an earlier build. HSE06 relaxed those starts. To find two states that a downhill path joins, one charge's structure is then given the other charge and relaxed. Each method relaxed both states at those spins, and followed each along the line through the minima, with closed shells kept unpolarised. Lower electronic states were searched for at both minima's structures, and not at the other points. The points take a looser SCF tolerance than the default, which moved a test's energy by under 0.2 meV. Where the carrier leaves its orbital on the defect, the difference of the two curves is extended as a straight line. Levels have Kumagai and Oba's correction (Phys. Rev. B 89, 195205), and count from that method's own band edges. The ions beyond the cell are added, as a second vibration that a point charge displaces, to the relaxation energies, Huang–Rhys factors, light, barriers and cross-sections. Cross-sections follow Alkauskas, Yan and Van de Walle (Phys. Rev. B 90, 075202), on each method's anharmonic curves. All take HSE06's electron–phonon coupling with the bands within 26 meV of the edge, uncorrected for the cell's charge, and a point charge's Sommerfeld factor at HSE06's harmonic mean mass. That analysis is by our own code. There is no spin–orbit coupling, dispersion term, vibrational entropy or narrowing of the gap by vibrations.", "lab_check": {"result": "This kind missed most of the marks that were set before it was compared with measurements. Only its levels passed. The figures are HSE06's, mostly for Si, Ge and GaN, and no gate oxide or silicon nitride was checked.", "levels": "Passed in HSE06 and DD-r²SCAN, and missed in the other two. 55 of 57 were found, and missed by 0.13 eV on average (10% of the gap), and by up to 0.67. DD-r²SCAN's missed by 0.13, HISS's by 0.18 and r²SCAN's by 0.28. Differences within a host missed by 0.14 eV, which is 90% of their mean size, though those over 0.2 eV had the right sign in 93% of pairs. The only three in oxides (Ga₂O₃ and ZnO) were all about 0.4 eV too shallow (34 to 71% of their depth). HSE06's gaps of GaN and AlN are 8% too narrow, and the other hybrids' 5 to 16% too wide. Oxides' gaps may be further off.", "relaxation_energies": "Missed. 20 were too large by 0.17 eV on average (53% of the measured mean), as an offset and not a factor, and the other hybrids' were larger still. In GaN about 0.07 eV of that comes from how the measured ones are defined. Changes within a host were good to 28%, and those over 0.1 eV had the right sign in 96% of pairs. Ten phonon energies were 37% too low, largely as they leave out the ions beyond the cell.", "light": "Missed. All 16 energies were too low, by 0.45 eV on average (17%; DD-r²SCAN's missed by 12% and HISS's by 11%) and by up to 1.3 in ZnO, though changes over 0.2 eV within a host all had the right sign. Ten widths in GaN were within 11% on average, but their order was unreliable.", "cross_sections": "Missed badly. 30 of 44 got a value. The 16 that release under three times their relaxation energy were off by a median factor of 10, and by up to 10⁵. The other 14 were off by a median factor of about 6,000, and by up to 10¹⁰ or more, nearly all too low, as were all 7 at attractive centres.", "barriers": "Missed. The cross-sections' own had a value for only 11, which missed by 0.02 eV on average, or as much as their size. Of the 16 classical barriers on the curves, 8 were under 0.1 eV, and the rest were 0.12 to 2.3 eV. So a high barrier or a small cross-section here doesn't show that the real capture is slow."}, "known_error": "A random sample, of 69 levels of 25 defects, was repeated in HSE06 in a cell about twice as large, at one k-point. In gaps over 2 eV the levels moved by 0.3% of the gap on average, the relaxation energies by 1.5% of their mean and the barriers by 5% of theirs. In narrower gaps those were 1.3%, 7% and 27%, the last mostly in a few cases. Cross-sections typically moved under twofold, but at worst by over 10⁵ (in Ge). By the later, fuller set of those repeats, about one in nine distances between the minima, and one in seven Huang–Rhys factors, moved by 10% or more. Searching 26 crossings in all coordinates changed their barriers by about 20% of their mean, and lowered 5 by over 0.1 eV. In a small cell, VASP's HSE06 repeated 172 sums of the two relaxation energies to 0.3% of their mean in the wider gaps, and to 0.5% in the narrower. In one more it ended in another electronic state, and was 55% higher. A barrier that rests on an extended curve is rough. Searching 61 defects again, with three times the random moves, found a lower state at 7 of their 183 stable charges (4%).", "definitions": "Q is the mass-weighted distance along the straight line from the higher charge's minimum (x = 0) to the lower's (x = 1). A charge's relaxation energy is its energy at the other's structure above its own minimum. Its phonon energy is from the cell's curvature along Q about that minimum, and its Huang–Rhys factor counts the phonons in its relaxation. A barrier on the curves is the least classical energy at which the two states meet, with the carrier at its band's edge. Tunnelling or a crossing off the line can make a real activation energy far lower, and a repulsive centre's field adds to it. Marcus's is (released − λ)²/4λ, for the mean relaxation energy λ, where the two are within twofold. A capture is inverted if it releases more than the final charge's relaxation energy. Light's energies are vertical ones, between the level and that band's edge. They're given where they lie in the gap and both charges keep the carrier on the defect, and don't show that it glows. A width is at half height, for a Gaussian. It takes one vibration along the line for all those in the cell, and so is narrower than they would give wherever soft and stiff ones both take part. A cross-section is for direct capture by many phonons alone, into one final structure, and is the coefficient over √(3kT/m), with the density-of-states mass. It leaves out capture through excited or hydrogen-like states, other vibrations, Auger capture and light, so a real one can be far larger. The carrier is taken to be in its band, though many oxides trap holes by themselves. A host's atom between the sites, with an empty site beside it, has sometimes just swung aside by about 1 Å, with its bonds whole. A small v is a vacancy.", "notes_with_values_in_HSE06_unless_they_name_another_method": ["Some of these results are doubtful; see the notes after them."], "band_gap_eV": {"HSE06": 0.76, "DD-r²SCAN": 0.71, "HISS": 1.08, "r²SCAN": 0.42}, "level_above_valence_band_eV": {"HSE06": 0.47, "DD-r²SCAN": 0.39, "HISS": 0.65, "r²SCAN": 0.23}, "distance_between_the_minima_u½Å": {"HSE06": 6.9, "DD-r²SCAN": 6.56, "HISS": 6.08, "r²SCAN": 6.79}, "longest_move_of_an_atom_Å": {"HSE06": 0.73, "DD-r²SCAN": 0.7, "HISS": 0.65, "r²SCAN": 0.72}, "part_of_each_relaxation_energy_from_ions_beyond_the_cell_eV": 0.01, "states": [{"charge": 1, "net_spin_μB": 0, "structure_in_HSE06": "A 4-fold site of Sb is empty.", "relaxation_energy_eV": {"HSE06": 0.38, "DD-r²SCAN": 0.36, "HISS": 0.42, "r²SCAN": 0.32}, "phonon_energy_meV": {"HSE06": 10, "DD-r²SCAN": 10, "HISS": 11, "r²SCAN": 9}, "Huang_Rhys_factor": {"HSE06": 39.0, "DD-r²SCAN": 36.0, "HISS": 39.0, "r²SCAN": 33.0}}, {"charge": 0, "net_spin_μB": 1, "structure_in_HSE06": "A 4-fold site of Sb is empty.", "relaxation_energy_eV": {"HSE06": 0.31, "DD-r²SCAN": 0.31, "HISS": 0.28, "r²SCAN": 0.31}, "phonon_energy_meV": {"HSE06": 9, "DD-r²SCAN": 10, "HISS": 11, "r²SCAN": 9}, "Huang_Rhys_factor": {"HSE06": 33.0, "DD-r²SCAN": 32.0, "HISS": 26.0, "r²SCAN": 35.0}}], "electron_capture": {"reaction": "v_Sb(+1) + e⁻ → v_Sb(0)", "centre": "attractive", "energy_released_eV": {"HSE06": 0.3, "DD-r²SCAN": 0.32, "HISS": 0.43, "r²SCAN": 0.19}, "barrier_rests_on_an_extended_curve_in": "DD-r²SCAN and HISS", "barrier_on_the_curves_eV": {"HSE06": 0.02, "DD-r²SCAN": 0.01, "HISS": 0.0, "r²SCAN": 0.03}, "Marcus's_barrier_eV": {"HSE06": 0.0, "DD-r²SCAN": 0.0, "HISS": 0.01, "r²SCAN": 0.01}, "emitted_light_eV": {"HISS": 0.15}, "absorbed_light_that_frees_the_carrier_eV": {"HSE06": 0.68, "DD-r²SCAN": 0.68, "HISS": 0.85}, "doubts_on_the_cross_section": "An attractive centre often captures much faster through its hydrogen-like states.", "direct_multiphonon_cross_section_at_300_K_cm²": {"HSE06": 4.1e-15, "DD-r²SCAN": 4.9e-15, "HISS": 8.3e-15, "r²SCAN": 1.3e-15}, "its_range_among_the_hybrids_in_decades": 0.3, "in_HSE06": {"coupling_eV_per_u½Å": 0.0055, "coupling_taken_at": "v_Sb(0)", "Sommerfeld_factor_at_300_K": 2.4, "coefficient_at_300_K_cm³_per_s": 2.5e-07, "cross_section_cm²": {"150 K": 6e-15, "450 K": 2.9e-15}, "its_activation_energy_near_300_K_eV": -0.02}}, "hole_capture": {"reaction": "v_Sb(0) + h⁺ → v_Sb(+1)", "centre": "neutral", "energy_released_eV": {"HSE06": 0.47, "DD-r²SCAN": 0.39, "HISS": 0.65, "r²SCAN": 0.23}, "barrier_on_the_curves_eV": {"HSE06": 0.01, "DD-r²SCAN": 0.0, "HISS": 0.08, "r²SCAN": 0.01}, "Marcus's_barrier_eV": {"HSE06": 0.01, "DD-r²SCAN": 0.0, "HISS": 0.06, "r²SCAN": 0.01}, "emitted_light_eV": {"HSE06": 0.08, "HISS": 0.23}, "its_width_at_0_K_eV": {"HISS": 0.13}, "absorbed_light_that_frees_the_carrier_eV": {"DD-r²SCAN": 0.7, "HISS": 0.93}, "no_cross_section": "No usable electron–phonon coupling was obtained."}, "agreement_between_methods": {"the_level_lies": {"in the gap's upper half": "HSE06, DD-r²SCAN, HISS and r²SCAN"}, "the_lower_barrier_on_the_curves_is": {"neither, within 0.05 eV or both too high": "HSE06, DD-r²SCAN and r²SCAN", "the electron's": "HISS"}, "the_electron's_capture_is": {"not inverted": "HSE06 and r²SCAN", "inverted": "DD-r²SCAN and HISS"}, "the_hole's_capture_is": {"inverted": "HSE06, DD-r²SCAN and HISS", "not inverted": "r²SCAN"}, "range_of_λ_among_the_hybrids_as_percent_of_its_mean": 4}, "atoms_in_HSE06": {"orbital_that_takes_the_carrier": "By Löwdin's projections at x = 0.43 and one k-point, which can make like atoms differ, it has 44% on Ga4 (mostly p), and 13% on the half of the atoms that is furthest from the defect.", "bonds_and_near_distances_that_change_most_Å_from_+1_to_0": ["Ga1–Ga4 4.448 → 3.743", "Ga4–Ga2 4.450 → 3.749", "Ga3–Ga4 5.142 → 4.541", "Ga4–Sb6 2.609 → 2.697", "Ga4–Sb7 2.609 → 2.696", "Sb5–Ga4 2.608 → 2.692", "Ga1–Sb3 2.711 → 2.734", "Ga2–Sb4 2.711 → 2.733", "Sb5–Ga5 2.683 → 2.661"], "shortest_distances_between_a_vacancy's_neighbours_Å": ["Ga–Ga 3.00 → 2.93 (4.34 in the perfect crystal)", "Ga–Ga 4.45 → 3.74 (4.34 in the perfect crystal)", "Ga–Ga 4.45 → 3.75 (4.34 in the perfect crystal)", "Ga–Ga 4.39 → 4.37 (4.34 in the perfect crystal)", "Ga–Ga 4.39 → 4.37 (4.34 in the perfect crystal)", "Ga–Ga 5.14 → 4.54 (4.34 in the perfect crystal)"], "columns": "atom | place at x = 0, in Å from the defect's middle | move to x = 1, in Å | moments at x = 0 and 1, in μB | Bader charges likewise", "nearest_atoms": ["Ga1 | -1.47 -1.05 -1.06 | 0.03 0.00 0.05 | 0.00 0.03 | 0.30 0.32", "Ga2 | -1.47 1.07 1.06 | 0.03 -0.04 0.00 | 0.00 0.04 | 0.30 0.32", "Ga3 | 1.78 1.80 -1.80 | 0.01 -0.02 0.02 | 0.00 0.00 | 0.41 0.41", "Ga4 | 1.82 -1.83 1.83 | -0.43 0.42 -0.42 | 0.00 0.36 | 0.42 0.29", "Sb1 | -0.09 -2.83 -2.83 | 0.01 0.00 0.02 | 0.00 0.00 | -0.41 -0.41", "Sb2 | -0.09 2.83 2.83 | 0.01 -0.02 0.00 | 0.00 0.00 | -0.41 -0.41", "Sb3 | -3.04 0.02 -2.99 | 0.01 -0.01 0.02 | 0.00 0.02 | -0.45 -0.45", "Sb4 | -3.04 2.99 -0.02 | 0.01 -0.01 0.01 | 0.00 0.02 | -0.45 -0.45", "Sb5 | -0.06 -3.11 3.11 | 0.07 0.06 -0.06 | 0.00 0.07 | -0.44 -0.44", "Sb6 | 3.11 0.04 3.11 | -0.07 -0.07 -0.07 | 0.00 0.07 | -0.44 -0.44", "Sb7 | 3.11 -3.11 -0.04 | -0.07 0.07 0.07 | 0.00 0.07 | -0.44 -0.44", "Ga5 | 1.55 -4.63 4.63 | -0.02 0.04 -0.04 | 0.00 0.03 | 0.44 0.44"]}, "curves_in_HSE06": {"columns": "x | Q in u½Å | the cell's energy in eV above its own minimum, of v_Sb(+1) | of v_Sb(0). Brackets mark a point that the curve leaves out, as one charge's electrons are changing their state there or before it, and a dash one that wasn't obtained.", "points": ["-1.64 | -11.29 | 1.768 | –", "-1.23 | -8.47 | 0.989 | –", "-0.82 | -5.65 | 0.422 | (0.706)", "-0.41 | -2.82 | 0.098 | (0.419)", "0.00 | 0.00 | 0.000 | (0.304)", "0.14 | 0.99 | 0.011 | 0.327", "0.29 | 1.97 | 0.041 | 0.241", "0.43 | 2.96 | 0.088 | 0.159", "0.57 | 3.94 | 0.148 | 0.091", "0.71 | 4.93 | 0.218 | 0.040", "0.86 | 5.92 | 0.296 | 0.010", "1.00 | 6.90 | 0.378 | 0.000", "1.41 | 9.72 | 0.621 | 0.077", "1.82 | 12.55 | (0.879) | 0.281", "2.23 | 15.37 | (1.214) | 0.613", "2.64 | 18.19 | – | 1.088"]}, "host_crystal": {"primitive_cell_Å": ["3.0663 -3.0663 0.0000", "-3.0662 0.0000 -3.0659", "3.0663 3.0663 0.0000"], "supercell_matrix": [[3, 6, 3], [3, 0, 3], [3, 0, -3]], "nearest_image_Å": 18.4, "means_over_directions_in_HSE06": {"optical_permittivity": 13.98, "static_permittivity": 15.2, "mean_longitudinal_optical_phonon_meV": 29}, "masses_of_one_band_and_valley_in_HSE06": {"electron": {"density_of_states": 0.035, "harmonic_mean": 0.035}, "hole": {"density_of_states": 0.45, "harmonic_mean": 0.082}}}, "notes_on_the_results": {"notes_with_values_in_HSE06_unless_they_name_another_method": ["v_Sb(0) is never the lowest charge (a negative U), by at least 0.06 eV: +1 and -1 are equal at 0.40 eV from the valence band's edge.", "When the lowest v_Sb(+1) was given an electron, it relaxed to a state 0.13 eV above the lowest v_Sb(0).", "In HSE06, DD-r²SCAN, HISS and r²SCAN the carrier changes its orbital on the defect between the minima. The curves keep to one orbital, so barriers beyond that change are less sure.", "In HSE06, DD-r²SCAN, HISS and r²SCAN an atom moves by over 0.6 Å, so one straight vibration describes the change only roughly.", "In this host bonds that should be equal can come out slightly unequal. "]}, "run_times": ["HSE06 relaxation and search for lower electronic states in our DFT code, 4 runs (215 atoms): 32 to 51 s each on one H100.", "HSE06 in our DFT code: both charges' relaxations, the points of both curves, and the searches for lower electronic states (215 atoms): 355 s on one H100.", "HSE06 relaxation of the perfect supercell, and band edges in the primitive cell, in our DFT code (216 atoms): 15 s on one H100.", "HSE06 electron–phonon couplings with the band edges in our DFT code (215 atoms): 231 s on one H100.", "DD-r²SCAN in our DFT code: both charges' relaxations, the points of both curves, and the searches for lower electronic states (215 atoms): 442 s on one H100.", "DD-r²SCAN relaxation of the perfect supercell, and band edges in the primitive cell, in our DFT code (216 atoms): 17 s on one H100.", "HISS in our DFT code: both charges' relaxations, the points of both curves, and the searches for lower electronic states (215 atoms): 367 s on one H100.", "HISS relaxation of the perfect supercell, and band edges in the primitive cell, in our DFT code (216 atoms): 46 s on one H100.", "r²SCAN in our DFT code: both charges' relaxations, the points of both curves, and the searches for lower electronic states (215 atoms): 3,325 s on 32 vCPUs (AMD EPYC 9755).", "r²SCAN relaxation of the perfect supercell, and band edges in the primitive cell, in our DFT code (216 atoms): 69 s on 32 vCPUs (AMD EPYC 9755)."]}